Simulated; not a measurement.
{"formula": "HfTi4Rh", "space_group": "C2/m", "property": "Bader charges", "method": {"name": "r²SCAN, with Bader's analysis of the density", "program": "our DFT code", "known_error": "In our tests on over 100 crystals, our DFT code's and VASP's mean charges of an element differed by 0.01 e in the median, and by about 0.3 e at most, in perchlorates, where our DFT code's match a calculation with all the electrons."}, "notes": ["Sites are numbered by element in the order of the structure's list, and are given only where an element's atoms differ by 0.05 e or more.", "A Bader charge is not an oxidation state: in a salt it's usually smaller, and in an alloy it also counts how the atoms share the space.", "Our own script averages the atoms' charges, and gives any maximum of the density on a bond between two like atoms of a non-metal or metalloid to those atoms.", "Electrons between the atoms, as in an electride, count as an atom's unless the density has a maximum there.", "The values leave out spin–orbit coupling."], "caution": "The crystal's structure or ground state is in some doubt; see the notes after the results.", "values": {"mean_charges_e": {"Hf": 0.56, "Ti": 0.51, "Rh": -2.6}, "charges_of_unlike_sites_e": {"Ti1": 0.22, "Ti2": 0.8}, "mean_basin_volumes_Å3": {"Hf": 18.3, "Ti": 14.4, "Rh": 27.0}}, "structure": {"cell": {"a": 9.713, "b": 4.567, "c": 5.503, "beta": 122.64}, "sites": [["Hf", "2a", 0, 0, 0], ["Ti", "4i", 0.3002, 0, 0.6581], ["Ti", "4i", 0.3436, 0, 0.1827], ["Rh", "2c", 0, 0, 0.5]], "relaxed_in": "r²SCAN", "starting_structure": "a calculated one from the Alexandria database"}, "ground_state": {"method": "r²SCAN", "program": "our DFT code", "energy_above_hull_meV_per_atom": 35, "magnetic_order": "antiferromagnetic", "kind_of_order_is_decided_in_this_method": false}, "notes_on_the_results": {"notes": ["The remaining notes are on the crystal's structure and ground state.", "The magnetic order is undecided, since the lowest states are too close to rank with confidence. DFT often gives a metal weak moments that the real one lacks, so this one's may not be real."]}, "run_times": {"this_property": ["Our DFT code, r²SCAN single point with Bader charges (6 atoms, 864 k-points, spin-polarised): 1.8 min on 16 vCPUs (AMD EPYC)."]}}